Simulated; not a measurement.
{"formula": "CdP2", "space_group": "P4_32_12", "property": "the electronic and static permittivities, Born charges and optical vibrations at Γ", "method": {"name": "the dielectric response, starting from the crystal as relaxed in BLYP", "program": "our DFT code", "run_in": "BLYP", "as_run": ["Our DFT code calculated the response to a field and the vibrations at Γ by perturbation theory in BLYP, for the relaxed crystal. The k-mesh may be coarse for the vibrations. It wasn't refined further, since a small error in their forces would change the static permittivity by under 4%."], "by_quantity": ["birefringence: BLYP, of the electrons alone, at long wavelengths; in size", "refractive index: BLYP, of the electrons alone, at long wavelengths"], "in_general": "Perturbation theory gives the electronic permittivity and, except in most magnets, the Born charges. Where it can't take the ground state's functional, another stands in. Harmonic vibrations give the ions' part. Against measurements, r²SCAN's electronic permittivity was typically 5% off (HSE06's 2%), at worst 31% high or 66% low, and the top frequency 3%. Across 120 crystals, r²SCAN's static permittivity was typically 4% off below 20, and 21% above. Our DFT code gives the electrons' response and force constants. A repeat uses VASP. Our own scripts take slopes where runs give only forces or Berry phases, impose symmetry and sum rules, find the modes, and apply Gonze and Lee's formulas.", "caveats": ["In our tests r²SCAN's ε∞ was 7% above measurement in GaAs, but 29% in Cu₂O, whose band edge has d states."]}, "notes": ["Our DFT code calculated the response to a field and the vibrations at Γ by perturbation theory in BLYP, for the relaxed crystal. The k-mesh may be coarse for the vibrations. It wasn't refined further, since a small error in their forces would change the static permittivity by under 4%."], "caution": "Some of these results are doubtful; see the notes after them.", "values": {"electronic_permittivity": 10.11, "static_permittivity": 12.8, "refractive_index": 3.18, "birefringence": 0.074, "lowest_optical_vibration_at_Γ_in_cm⁻¹": 39, "highest_vibration_at_Γ_without_the_longitudinal_shift_in_cm⁻¹": 419, "highest_vibration_at_Γ_with_the_longitudinal_shift_in_cm⁻¹": 420}, "structure": {"cell": {"a": 5.481, "c": 20.316}, "sites": [["Cd", "8b", 0.1297, 0.3461, 0.2012], ["P", "8b", 0.0186, 0.0262, 0.626], ["P", "8b", 0.1915, 0.7109, 0.4344]], "relaxed_in": "BLYP", "starting_structure": "a calculated one from the Materials Project"}, "notes_on_the_results": {"notes": ["Electronic permittivity ε∞, with the ions held: 10.27 in the plane of a and b and 9.80 along c, with a mean of 10.11. Well below the gap and above the vibrations, the mean gives a refractive index of 3.180, and the birefringence is 0.074, with the lower index for a field along c. In BLYP, whose gaps are usually too narrow, the least direct gap is only 1.44 eV, so the index and the figures that follow from it may be too large. In our tests r²SCAN's ε∞ was 7% above measurement in GaAs, but 29% in Cu₂O, whose band edge has d states.", "Born charges in e, as means over directions: Cd +2.03 (principal values +1.55, +2.05 and +2.50), P1 −1.09 (principal values −1.61, −1.34 and −0.32), P2 −0.94 (principal values −1.45, −1.31 and −0.08).", "Static permittivity, with the ions free and the cell held: 12.8 in the plane of a and b and 12.7 along c, with a mean of 12.8. Of the 2.65 that the ions add to the mean, 0.91 comes from the vibration at 162 cm⁻¹ (kinetic energy 65% P and 35% Cd), 0.79 from that at 176 cm⁻¹ (62% P and 38% Cd) and 0.33 from that at 113 cm⁻¹ (81% P and 19% Cd). The polar vibrations' mean frequency, weighted by what each adds and taken over inverse squares, is 153 cm⁻¹. That leaves out those under 75 cm⁻¹, which together add only 0.05.", "Optical vibrations at Γ, without the longitudinal shift, run from 39 to 419 cm⁻¹, and number 69. The lowest one's kinetic energy is 71% Cd and 29% P, and the highest one's 100% P. With the field that a long polar wave brings, the highest frequency in any direction is 420 cm⁻¹."], "on_the_method": {"caveats": ["In BLYP, whose gaps are usually too narrow, the least direct gap is only 1.44 eV, so the index and the figures that follow from it may be too large."]}}, "run_times": {"this_calculation": ["Our DFT code, BLYP DFPT Γ-point phonons, permittivity and Born charges with their ground state (24 atoms, 36 k-points, 288-point k-mesh for the field's response in a reduced basis): 11 min on 16 vCPUs (Intel Xeon).", "Our DFT code, BLYP DFPT permittivity and Born charges with their ground state (24 atoms, 243 k-points, 576-point k-mesh for the field's response in a reduced basis): 5.5 min on 32 vCPUs (AMD EPYC).", "Together these used 6.0 vCPU-hours."]}}